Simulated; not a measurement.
{"formula": "Na5H7Se4O18", "space_group": "P-1", "property": "large polarons", "method": {"name": "r²SCAN, by Fröhlich's model and Feynman's solution of it, from the band masses, the Born charges and the vibrations at Γ", "program": "dft", "known_error": "In our tests on six simple semiconductors and halides, the electrons' coupling lay within 20% of the value that follows from measurements in five (listed by Devreese, arXiv:cond-mat/0004497) and was half of it in CuCl (whose measured phonon we took from memory), and holes, edges of d or f bands and compounds of Pb, Bi or Po weren't tested."}, "notes": ["Spin–orbit coupling is left out. Where an edge is made of the levels of Se, other than s levels, it can change that carrier's mass severalfold, and the other values change with the mass.", "Masses are in electron masses, at the polar phonons' energy from each band edge, and α is the Fröhlich coupling. The model leaves out short-range forces, which can trap a carrier whatever its α.", "Here k is in the reciprocal vectors of the cell that is given.", "The remaining notes are on the crystal's structure and ground state.", "The gap in r²SCAN is typically 20 to 30% too narrow, by our tests."], "caution": "Some of these results are doubtful; see the notes after them.", "values": {"electron_frohlich_coupling": null, "electron_polaron_binding_meV": null, "electron_polaron_mass_m_e": null, "hole_frohlich_coupling": null, "hole_polaron_binding_meV": null, "hole_polaron_mass_m_e": null, "mean_longitudinal_polar_phonon_meV": null}, "structure": {"cell": {"a": 5.935, "b": 7.256, "c": 9.869, "alpha": 102.67, "beta": 98.87, "gamma": 100.46}, "sites": [["Na", "1a", 0, 0, 0], ["Na", "2i", 0.1325, 0.169, 0.397], ["Na", "2i", 0.3433, 0.2588, 0.8053], ["H", "1f", 0.5, 0, 0.5], ["H", "2i", -0.0482, 0.3278, 0.9175], ["H", "2i", 0.1478, 0.395, 0.0542], ["H", "2i", 0.2803, 0.5546, 0.6201], ["Se", "2i", 0.2493, 0.6885, 0.3724], ["Se", "2i", 0.413, 0.7976, 0.825], ["O", "2i", 0.0528, 0.8178, 0.3962], ["O", "2i", 0.0951, 0.3, 0.9631], ["O", "2i", 0.2194, 0.915, 0.7725], ["O", "2i", 0.2264, 0.5124, 0.4514], ["O", "2i", 0.2575, 0.6094, 0.2055], ["O", "2i", 0.3074, 0.5585, 0.7242], ["O", "2i", 0.3307, 0.1253, 0.2073], ["O", "2i", 0.4147, 0.7753, 0.9842], ["O", "2i", 0.4842, 0.1616, 0.5552]], "relaxed_in": "r²SCAN", "starting_structure": "a measured one from the Crystallography Open Database"}, "ground_state": {"method": "r²SCAN", "program": "dft", "energy_above_hull_meV_per_atom": 0, "magnetic_order": "none"}, "notes_on_the_results": {"notes": ["A vibration at Γ is imaginary, at 456i cm⁻¹, so the crystal would distort. That vibration's kinetic energy is 53% H, 25% O and 18% Se.", "ε∞ is 2.43. What follows is for the undistorted crystal, and leaves out any vibration that stays imaginary with the long wave's own field. By the others, 1/ε∞ − 1/ε₀, as a mean over directions, is 0.434, which is over 1/ε∞, as it can be only in an unstable crystal. The longitudinal polar modes that screen most lie between 9 and 121 meV. One mean stands for them only roughly. Of all this, only ε∞ counts as a value.", "Electrons, at Γ: the conductivity mass is 0.60, and α uses ⟨√m⟩² = 0.60. Summed over the polar modes, α is 7.38, and with a mean phonon of 36 meV the length √(ħ/2mω) is 13.3 Å. The polaron is bound by 316 meV, and its mass is 12. The polaron's binding and mass are unsure, since so strongly coupled a carrier may well trap itself and hop, which a large polaron's model doesn't describe. None of these numbers for the electrons counts as a value, since the crystal would distort.", "Holes, at the zone-boundary point k = (0, 0, 0.5): their bands are flat in some direction, so they have no mass, and the model doesn't apply."]}, "run_times": {"this_property": ["r²SCAN DFPT Γ-point phonons, permittivity and Born charges with their ground state (34 atoms, 30 k-points, further k-points of its own for the field's response): 81 s on 16 vCPUs (AMD EPYC).", "r²SCAN single point with band energies, 2 runs (34 atoms, 30 k-points, bands at 189 k-points): 22 to 25 s each on 16 vCPUs (Intel Xeon).", "Together these used 34 vCPU-minutes."]}}